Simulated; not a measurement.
{"formula": "LaRhPdSi2", "space_group": "I-4m2", "property": "band gap", "method": {"name": "HSE06, without phonons or spin–orbit coupling", "program": "dft", "known_error": "In our tests HSE06 closed several narrow gaps, of up to 0.3 eV, and an optical one of 0.75 eV. A zero can also be false where the real crystal has a lower symmetry."}, "structure": {"cell": {"a": 4.192, "c": 10.153}, "sites": [["La", "2a", 0, 0, 0], ["Rh", "2c", 0, 0.5, 0.25], ["Pd", "2d", 0, 0.5, 0.75], ["Si", "4e", 0, 0, 0.3769]], "relaxed_in": "r²SCAN", "starting_structure": "a calculated one from the Alexandria database"}, "values": {"band_gap_eV": 0.0}, "ground_state": {"method": "r²SCAN", "program": "dft", "energy_above_hull_meV_per_atom": 52, "band_gap_eV": 0.0, "magnetic_order": "none"}, "run_times": {"this_property": ["HSE06 single point with band energies (5 atoms, 243 k-points, bands at 11 k-points): 24 s on 16 vCPUs (AMD EPYC)."]}}